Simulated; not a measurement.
{"formula": "TiSi", "space_group": "Pnma", "property": "Seebeck coefficient against doping and temperature", "of": {"carriers": "holes"}, "method": {"name": "Boltzmann equation at a constant relaxation time, on r²SCAN's bands with spin–orbit coupling", "program": "The DFT code and BoltzTraP2 26.3.1", "known_error": "In our tests on six undoped semimetals at 300 K, it had the wrong sign in four, and missed the measured coefficients by 9 to 177 μV/K. Our only test on a doped crystal whose bands overlap by over 0.1 eV in r²SCAN was Cu₃SbSe₄, which is really a semiconductor, and there it missed measured coefficients by up to 340 μV/K."}, "notes": ["BoltzTraP2 interpolated the bands from 832 k-points that symmetry leaves distinct, and misses further points near the edges by about 12 meV.", "Each mass is that of one parabolic band with as many holes and the same conductivity or Seebeck coefficient. Those are of the holes alone, and count the undoped crystal's own among them.", "The values without an axis are for grains of all orientations side by side.", "While one sign of carrier conducts, the coefficient depends on how the relaxation time changes with energy, and not on its length. The second set of values has scattering in proportion to the density of states, which in doped crystals missed measurements by more, nearly always falling short, and sometimes had the wrong sign. Among undoped semimetals it had the measured sign in CoSi, NbP, NbAs and TaAs, but on r²SCAN's bands not in Fe₂VAl.", "Doping only moves the Fermi level in the static crystal's bands, which is crude at 10²¹ per cm³. Phonon drag and polarons are left out, and whether the crystal can be so doped or so heated isn't calculated."], "caution": "Some of these results are doubtful; see the notes after them.", "structure": {"cell": {"a": 6.513, "b": 3.628, "c": 4.99}, "sites": [["Ti", "4c", 0.1759, 0.25, 0.1282], ["Si", "4c", 0.044, 0.25, 0.6449]], "relaxed_in": "r²SCAN", "starting_structure": "a calculated one from the Materials Project"}, "values": {"seebeck_coefficient_microvolt_per_K": null}, "ground_state": {"method": "r²SCAN", "program": "dft", "energy_above_hull_meV_per_atom": 0, "magnetic_order": "none"}, "notes_on_the_results": {"notes": ["The interpolation misses further points near the edges by about 12 meV, which is more than our check allows. So the figures are only a guide, and aren't counted as this crystal's values.", "The undoped crystal's own electrons and holes change the coefficient by 10 μV/K or more up to 10²¹ per cm³ at 300 K, up to 10²¹ at 600 K and up to 10²¹ at 900 K, and the second set's often at heavier doping and lower temperature too. Those values, of which some even have their sign reversed, hang on the overlap, and on giving electrons and holes the same relaxation time. HSE06 gives these bands no gap.", "The bands have an overlap of 0.38 eV, against an overlap of 0.44 eV without spin–orbit coupling. A narrow gap or an overlap can change much with the method, and these results with it.", "Within 0.3 eV of their top, the valence bands have maxima at a point near k = (0, 0.17, 0.43) (2 valleys), at a point near k = (0, 0.16, 0.5) (2 valleys, 0.02 eV lower) and at a point near k = (0.23, 0, 0) (2 valleys, 0.15 eV lower). Here k is in the reciprocal axes of the conventional cell. Valleys with a barrier of under 15 meV between them count as one.", "If the real crystal has a gap, even HSE06 may leave it too narrow or closed, since the structure was relaxed without one, which can move the bonds that set it.", "The undoped values hang on the overlap, and the coefficient above all on the assumption that electrons and holes have the same relaxation time.", "The highest power factor is sought among the dopings of 10¹⁷ to 10²¹ per cm³ that give the coefficient the carriers' own sign, and leave the Fermi level within 0.5 eV of the overlap. At 300, 600 and 900 K it is still rising at one of those limits. At 300, 600 and 900 K its coefficient is under 100 μV/K in size, so the carriers' own conduction of heat would leave a poor thermoelectric."]}, "run_times": {"this_property": ["r²SCAN+SOC single point with band energies, 4 runs (8 atoms, 450 k-points): from 42 s (bands at 69 k-points) to 97 s (bands at 283 k-points) on 16 vCPUs (AMD EPYC), summing to 4.3 min.", "BoltzTraP2, band interpolation and Boltzmann transport (8 atoms, 11 bands, 832 irreducible k-points): 50 s on 4 vCPUs (AMD EPYC).", "BoltzTraP2, band interpolation and search for valleys (8 atoms, 11 bands, 832 irreducible k-points): 41 s on 4 vCPUs (AMD EPYC).", "Together these used 75 vCPU-minutes."]}}